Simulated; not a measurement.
{"formula": "LaCrN2", "space_group": "Cmce", "property": "electric field gradients and quadrupole couplings", "method": {"name": "r²SCAN", "program": "dft", "known_error": "In our tests on 74 crystals, none a known magnet or with a U, 83 quadrupole couplings lay typically 10% from the measured ones, but small ones can be far off, and in four salts with nearly degenerate d orbitals Fe's Mössbauer splittings were mostly 1.6 to 3 times too large."}, "notes": ["The gradients are for atoms at rest. Vzz is the tensor's principal value of largest size. A coupling is the size of eQVzz/h, for the isotope's tabulated quadrupole moment Q (Stone, IAEA, INDC(NDS)-0833, 2021). A site's number counts its element's sites in the structure's order.", "The gradients are those of the magnetic state, whose order, uneven filling of the orbitals or slight distortion can give a site a gradient or an asymmetry that the structure's symmetry forbids. Where it makes a site's atoms differ, the largest is given. An NQR line leaves out the hyperfine field of that order, which would split it.", "The remaining notes are on the crystal's structure and ground state.", "r²SCAN can give a metal moments that are too large, or that the real one lacks, and can choose the wrong order."], "caution": "Some of these results are doubtful; see the notes after them.", "values": {"sites": {"La": {"Vzz_1e21_V_per_m2": -17.3, "asymmetry": 0.39, "isotope": "139La", "quadrupole_coupling_size_MHz": 86.1, "highest_NQR_line_MHz": 18.2}, "Cr": {"Vzz_1e21_V_per_m2": -5.1, "asymmetry": 0.22, "isotope": "53Cr", "quadrupole_coupling_size_MHz": 18.5, "highest_NQR_line_MHz": 9.32}, "N1": {"Vzz_1e21_V_per_m2": 0.68, "asymmetry": 0.77, "Vzz_axis": "at 76° to its shortest bond (to Cr)", "isotope": "14N", "quadrupole_coupling_size_MHz": 0.338, "highest_NQR_line_MHz": 0.319}, "N2": {"Vzz_1e21_V_per_m2": -1.39, "asymmetry": 0.2, "Vzz_axis": "at 24° to its shortest bond (to Cr)", "isotope": "14N", "quadrupole_coupling_size_MHz": 0.686, "highest_NQR_line_MHz": 0.548}}}, "structure": {"cell": {"a": 5.362, "b": 11.613, "c": 7.203}, "sites": [["La", "8f", 0, 0.1727, 0.0812], ["Cr", "8f", 0, 0.0627, 0.6495], ["N", "8e", 0.25, 0.3415, 0.25], ["N", "8f", 0, 0.1026, 0.3984]], "relaxed_in": "r²SCAN", "starting_structure": "a calculated one from the Alexandria database"}, "ground_state": {"method": "r²SCAN", "program": "dft", "energy_above_hull_meV_per_atom": 99, "magnetic_order": "antiferromagnetic"}, "notes_on_the_results": {"notes": ["By Löwdin's projections, N1's p orbital along the axis of Vzz holds 1.38 electrons, and the two across it 1.38 each on average; N2's p orbital along the axis of Vzz holds 1.38 electrons, and the two across it 1.37 each on average. These counts move charge from anions to cations, so they compare only between sites with like neighbours, and to about 0.03 electron. In our tests an imbalance of under 0.2 electron followed the gradient poorly.", "At La and Cr, a coarser mesh of k-points may change the gradient by up to a quarter, or by 0.04 × 10²¹ V/m² where it is small."]}, "run_times": {"this_property": ["r²SCAN single point with electric field gradients, 2 runs (32 atoms, spin-polarised): 41 s (120 k-points) and 99 s (210 k-points) on 16 vCPUs (Intel Xeon).", "r²SCAN single point (32 atoms, 210 k-points, spin-polarised): 1.9 min on 16 vCPUs (Intel Xeon).", "Together these used 69 vCPU-minutes."]}}